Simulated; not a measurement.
{"formula": "LaPd4Au2", "space_group": "I4/mmm", "property": "Mössbauer parameters", "of": {"nucleus": "197Au"}, "method": {"name": "r²SCAN", "program": "dft", "known_error": "Those of linear gold(I) were 11 to 38% too small, and those of square-planar gold(III) up to 1.9 mm/s off, most of all where the measured one is near zero."}, "notes": ["Spin–orbit coupling is left out, which can move the gradients at and beside Au. In our tests it moved some heavy elements' by next to nothing, and Bi's in Bi₂Se₃ by over half."], "values": {"sites": {"Au": {"isomer_shift_mm_per_s": null, "quadrupole_splitting_mm_per_s": -0.83, "Vzz_1e21_V_per_m2": -7.84, "asymmetry": 0, "Vzz_axis": "along c (towards a neighbouring Au)"}}}, "structure": {"cell": {"a": 6.823, "c": 5.493}, "sites": [["La", "2a", 0, 0, 0], ["Pd", "8h", 0.2994, 0.2994, 0], ["Au", "4d", 0, 0.5, 0.25]], "relaxed_in": "r²SCAN", "starting_structure": "a calculated one from the Alexandria database"}, "ground_state": {"method": "r²SCAN", "program": "dft", "energy_above_hull_meV_per_atom": 20, "magnetic_order": "none"}, "notes_on_the_results": {"notes": ["The parameters are for atoms at rest. Velocities are for the γ ray of 77.3 keV. The splitting has the sign of eQVzz, for the ground level's tabulated quadrupole moment Q of +547 mb (Stone, IAEA, INDC(NDS)-0833, 2021).", "At Au the isomer shift comes out as +1.64 mm/s.", "By Löwdin's projections in the DFT code, Au's d orbitals hold 9.68 electrons, and dxy + dx²−y² − (dxz + dyz)/2 − dz² is +0.01, with z along the axis of Vzz. These counts move charge from anions to cations, so they compare only between sites with like neighbours, and to about 0.03 electron. A positive imbalance makes Vzz more positive, but uneven p orbitals, which aren't counted, often outweigh it.", "The isomer shift is against a source in Pt, from the density at the nucleus by a straight line that is fitted to the measured shifts of 12 sites. It misses those by nearly a fifth of their range, so the shift isn't given as a value."]}, "run_times": {"this_property": ["r²SCAN single point with electric field gradients (7 atoms, 15×15×15 k-mesh): 68 s on 4 vCPUs (Intel Xeon).", "r²SCAN single point with electric field gradients on a coarser k-mesh as a check (7 atoms, 1,536 k-points): 47 s on 4 vCPUs (Intel Xeon).", "r²SCAN single point (7 atoms, 9×9×9 k-mesh): 20 s on 4 vCPUs (AMD EPYC).", "Together these used 9.0 vCPU-minutes."]}}